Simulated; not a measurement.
{"formula": "CaCo2Si2", "space_group": "I4/mmm", "property": "relaxed structure and formation energy", "method": {"name": "r²SCAN", "program": "our DFT code", "known_error": "On alloys and other crystals with few anions or none in our tests, it missed measured formation enthalpies by 0.05 eV per atom and volumes by 1.5% on average. Its competing phases and elements may have used any of our builds. Put on one zero, their energies agreed within 0.13 meV per atom in nine of ten, but about one magnetic run in fifty ended in another state."}, "notes": ["A learned potential took the relaxation's first steps, and DFT finished it. No distortion of lower symmetry was looked for, except any that an order of spins or orbitals brings, so the crystal may be unstable against one.", "The hull is built from a list of measured and predicted phases of these elements, in the same method. Most of those were relaxed by a learned potential and then loosely by DFT, which in a few left the potential's cell as it was.", "In our tests the cohesive energies of 22 transition metals missed by 0.4 eV per atom on average, and a compound carries its elements' errors in proportion.", "The states at the Fermi level are averaged over about 0.1 eV.", "The formation energy is relative to fcc Ca, ferromagnetic fcc Co (lower in r²SCAN than its usual form) and diamond Si.", "Our list of phases has no other structure of this formula, so none was compared.", "r²SCAN puts the magnetic metals Cr, Fe and Co too low in energy beside many of their compounds, so one that has been made can seem unstable, most of all where that element is among its competing phases. In our tests, the formation energies of CoSb, Co₂P, Zr₂Co, HfCo₂, FeGe, FeSi and Cr₃Si lay about 0.1 to 0.2 eV per atom above measured ones, but those of Pt's alloys with Cr or Fe (CrPt₃, FePt, FePt₃ and Fe₃Pt) lay about as far below."], "structure": {"cell": {"a": 3.865, "c": 9.891}, "sites": [["Ca", "2a", 0, 0, 0], ["Co", "4d", 0, 0.5, 0.25], ["Si", "4e", 0, 0, 0.3663]], "relaxed_in": "r²SCAN", "before_relaxation": {"source": "a calculated one from the Materials Project", "space_group": "I4/mmm", "cell": {"a": 3.87, "c": 9.876}, "sites": [["Ca", "2a", 0, 0, 0], ["Co", "4d", 0, 0.5, 0.25], ["Si", "4e", 0, 0, 0.3662]]}}, "values": {"formation_energy_eV_per_atom": -0.547, "energy_above_hull_meV_per_atom": 0, "cohesive_energy_eV_per_atom": 4.72, "band_gap_eV": 0.0, "states_at_fermi_level_per_eV_per_atom": 0.32, "unenhanced_sommerfeld_coefficient_mJ_per_K2_per_mol_of_atoms": 0.76, "density_g_per_cm3": 4.81, "volume_Å3_per_atom": 14.77, "magnetic_order": "none", "dimensions_of_bonding": 3, "is_polar": false, "nearest_neighbours_Å": {"Co–Si": 2.25, "Ca–Si": 3.04}, "neighbours": {"Ca": "8 Si at 3.04 Å and 8 Co at 3.14 Å [2 more Si at 3.62 Å]", "Co": "4 Si at 2.25 Å, 4 Co at 2.73 Å and 4 Ca at 3.14 Å", "Si": "4 Co at 2.25 Å, 1 Si at 2.65 Å and 4 Ca at 3.04 Å [1 more Ca at 3.62 Å]"}, "shortest_distances_of_other_pairs_Å": {"Ca–Ca": 3.86}, "lowest_mixture_of_other_formulas": [{"formula": "Ca3Co4Si4", "space_group": "I-43m", "share_of_atoms": 0.733, "formation_energy_eV_per_atom": -0.506, "structure_is_by_analogy": true}, {"formula": "CoSi", "space_group": "P2_13", "share_of_atoms": 0.267, "formation_energy_eV_per_atom": -0.479, "structure_is_from": "the Materials Project"}], "energy_above_that_mixture_meV_per_atom": -48}, "repeats": [{"of": "relaxation and ground state", "report": ["VASP relaxed CaCo₂Si₂ again in r²SCAN, from our DFT code's structure but with its own starting spins, with VASP's own PAW files and energies of the elements. Our DFT code's values are in brackets.", "It has space group I4/mmm, with a = 3.865 Å (3.865 Å), c = 9.853 Å (9.891 Å), and no atom shifted by more than 0.005 Å within the cell.", "Formation energy: −0.546 eV per atom (−0.547).", "Volume: 14.72 Å³ per atom (14.77).", "Gap: 0.00 eV (0.00)."], "run_times": {"this_calculation": ["The learned potential PET-OMat, finite-difference Hessian to precondition DFT's relaxation (5 atoms): 9 s on 4 vCPUs (Intel Xeon)."]}}], "notes_on_the_results": {"notes": ["The relaxed crystal is itself among the listed phases, one from the Materials Project, and the Materials Project or the COD lists a sample in its space group.", "No lower state came from starting with parallel or opposed spins."]}, "run_times": {"relaxation_and_ground_state": ["Our DFT code, r²SCAN single point, 11 runs: from 3 s (5 atoms, 512 k-points, light settings) to 16 s (5 atoms, 512 k-points, spin-polarised, light settings) on 4 vCPUs, summing to 92 s.", "Our DFT code, r²SCAN relaxation (5 atoms, 512 k-points, 6 steps): 8 s on 4 vCPUs (Intel Xeon Platinum 8488C).", "Our DFT code, r²SCAN single point with band energies (5 atoms, 576 k-points, bands at 284 k-points): 6 s on 4 vCPUs (AMD EPYC 9R45).", "Together these used 7.1 vCPU-minutes."]}}